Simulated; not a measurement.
{"formula": "TaAl3", "space_group": "I4/mmm", "property": "orbital make-up of the electronic states", "method": {"name": "r²SCAN, with Löwdin's projections of the states", "program": "our DFT code", "known_error": "In our tests on 61 crystals, our DFT code and VASP agreed within 0.05 eV on a centre and 1 point on a share nine times in ten, but another choice of orbitals often changes a share by 10 to 60% of itself, and typically moves a centre by 0.1 eV, or by 0.3 for an early metal's d and 0.7 for a metal's p."}, "notes": ["Our DFT code projects the states on free atoms' orbitals, made orthogonal by Löwdin's method, and our own script averages over energy, so counts and shares are approximate.", "A shell's centre is the mean energy of the middle 80% of its filled states, over all its element's atoms, and its marks are the means around their 10% and 90% points. Its count includes its share of the bonds, so a formally empty shell has one too.", "Energies are from the Fermi level, and states are counted down to −17 eV. A shell may have gaps between its marks, so its centre is a mean and needn't be a level. Weight in a distant band can pull a mark far out, and the centre too.", "Densities of states are of both spins, and are converged to about 5%, except beside narrow peaks and in dips. Those at the Fermi level are averaged over about 0.1 eV, so beside a steep edge they take in its tail.", "The rest of the states lies in shells that aren't named, such as most elements' outer s, or in no orbital, as between the atoms. Most metals' empty p shells aren't projected on, so their neighbours' counts and shares take in part of that weight.", "These states are calculated without spin–orbit coupling, which would split Ta 5d.", "The remaining notes are on the crystal's structure and ground state.", "A crystal with this formula and space group has been made, but this one began from another, predicted structure, and needn't have the same arrangement of atoms."], "structure": {"cell": {"a": 3.877, "c": 16.673}, "sites": [["Ta", "4e", 0, 0, 0.1236], ["Al", "4c", 0, 0.5, 0], ["Al", "4d", 0, 0.5, 0.25], ["Al", "4e", 0, 0, 0.3776]], "relaxed_in": "r²SCAN", "starting_structure": "a calculated one from the Alexandria database"}, "values": {"filled_shells": {"Ta 5d": {"electrons_per_atom": 4.5, "centre_eV": -2.73, "lower_mark_eV": -5.9, "upper_mark_eV": -0.6}, "Al 3p": {"electrons_per_atom": 2.1, "centre_eV": -4.49, "lower_mark_eV": -8.7, "upper_mark_eV": -1.6}}, "states_at_the_fermi_level_per_eV_per_atom": 0.35, "mean_states_per_eV_per_atom_in_ranges_from_the_fermi_level": {"−1.5 to 0 eV": 0.31, "−0.3 to 0 eV": 0.35, "0 to 0.3 eV": 0.31, "0 to 1.5 eV": 0.54}, "shares_at_the_fermi_level_percent": {"Ta 5d": 54, "Al 3p": 29, "the rest": 18}, "states_at_the_fermi_level_per_eV_per_atom_of_its_element": {"Ta 5d": 0.75, "Al 3p": 0.13}}, "ground_state": {"method": "r²SCAN", "program": "our DFT code", "energy_above_hull_meV_per_atom": 89, "magnetic_order": "none"}, "notes_on_the_results": {"notes": ["Within 1.5 eV of the Fermi level the density of states, per eV and atom and averaged over about 0.1 eV, is highest (0.81) at the upper end of that range. Within 1.5 eV of the Fermi level it is lowest (0.25) at −0.65 eV.", "The remaining notes are on the crystal's structure and ground state.", "The crystal lies 89 meV per atom above another structure of this formula, a measured one (COD 4312726) in space group I4/mmm too but with its atoms arranged differently."]}, "run_times": {"this_property": ["Our DFT code, r²SCAN single point with density of states (8 atoms, 10×10×10 k-mesh, 17×17×17 k-mesh for the density of states): 15 s on 16 vCPUs (Intel Xeon)."]}}